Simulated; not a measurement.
{"formula": "VO2", "space_group": "Pbca", "property": "lattice thermal conductivity", "of": {"temperature_K": 300}, "method": {"name": "the phonons' Boltzmann equation with three-phonon, four-phonon and isotope scattering but none by spins, and wave-like tunnelling between branches, on forces from r²SCAN+U", "program": "The DFT code, phono3py 4.13 and FourPhonon 1.3, with our own scripts for the force constants", "known_error": "In our test of r²SCAN near 300 K on 44 crystals that are bonded in three dimensions, it lay typically 13% above single crystals' measured values and 50% above polycrystals', and one in ten was off by a factor of 2. None of those was a metal or a magnet, or held hydrogen."}, "notes": ["The conductivity is a mean over directions, for the perfect lattice as it is at 0 K, whether or not that survives to this temperature.", "The forces are those of the ferromagnetic state that was calculated, at 0 K. Heat that the spins carry is left out, and so is their scattering of phonons. That scattering would lower the lattice's part, above all where the spins are disordered. In our test at 300 K, MnF₂, MnO and MnTe, and NiO and Fe₂O₃ with a U, came out at 0.7 to 1.4 times their measured conductivities, but Cr₂O₃ at 3.4 times.", "The strongest bonds set the cubic forces' share, which says little of a loosely held atom.", "The carriers' medians are weighted by the heat that each mode carries, and that of the free path needn't be the product of the other two. These medians follow whichever modes still carry the heat, so more scattering can raise them.", "Branches are counted from the lowest at each wavevector.", "The phonons' mesh has 245 wavevectors, and a listed mode's share of the heat is that of all its equivalent wavevectors together. The modes nearest Γ also stand for the longer waves that the mesh misses, so their shares, and those of the lowest frequencies, depend on the mesh.", "Tunnelling between branches is in the conductivity, and is left out of the shares of the heat and of the medians.", "The grains' walls are taken to scatter every phonon. The values by axis within one grain have the bulk crystal's tunnelling.", "An element's sites are numbered in the order in which the structure lists them.", "The heat capacity and the diffusivity too are the vibrations' alone.", "Wavevectors q are in the reciprocal axes of the conventional cell.", "The remaining notes are on the crystal's structure and ground state.", "A real form can lie above another if it is made at high pressure or temperature. DFT can also misrank two forms, as r²SCAN puts rutile above anatase, and hcp Co above bcc.", "r²SCAN+U can choose the wrong magnetic order, or give one to a crystal that really has none.", "A U can give moments to a compound with one d electron that really has none, as it does the metal SrVO₃, and VO₂, whose ions really pair."], "caution": "Some of these results are doubtful; see the notes after them.", "values": {"conductivity_W_per_m_K": 13, "conductivity_by_axis_W_per_m_K": {"a": 13, "b": 12, "c": 14}, "isotopically_pure_conductivity_W_per_m_K": 13, "conductivity_in_100_nm_grains_W_per_m_K": 8.5, "conductivity_by_axis_within_one_100_nm_grain_W_per_m_K": {"a": 8.7, "b": 7.5, "c": 9.3}, "frequency_below_which_heat_is_carried_in_100_nm_grains_cm-1": {"50%": 129, "90%": 293}, "percent_of_heat_by_the_lowest_three_branches_in_100_nm_grains": 56, "lattice_thermal_diffusivity_mm2_per_s": 4.3, "isochoric_heat_capacity_MJ_per_m3_K": 2.96, "heat_carriers": {"median_free_path_nm": 37, "median_speed_km_per_s": 4.2, "median_lifetime_ps": 8.3, "percent_of_heat_capacity_that_carries_half_the_heat": 1.0}, "frequency_below_which_heat_is_carried_cm-1": {"50%": 102, "90%": 253}, "percent_of_heat_by_frequency_cm-1": {"0 to 50": 15, "50 to 100": 32, "100 to 150": 25, "150 to 200": 9, "200 to 250": 8, "250 to 300": 4, "300 to 350": 3, "over 350": 3}, "percent_of_heat_by_branch": {"1": 29, "2": 18, "3": 21, "4": 2, "5": 5, "6": 1, "7 to 72": 23}, "modes_that_carry_the_most_heat": [{"branch": 3, "at": "q = (0, 1/5, 0)", "equivalent_wavevectors": 2, "frequency_cm-1": 62, "speed_km_per_s": 8.3, "lifetime_ps": 33, "percent_of_heat": 3.8}, {"branch": 1, "at": "q = (0, 1/5, 1/7)", "equivalent_wavevectors": 4, "frequency_cm-1": 49, "speed_km_per_s": 4.2, "lifetime_ps": 54, "percent_of_heat": 3.5}, {"branch": 1, "at": "q = (1/7, 1/5, 0)", "equivalent_wavevectors": 4, "frequency_cm-1": 47, "speed_km_per_s": 4.0, "lifetime_ps": 57, "percent_of_heat": 3.3}, {"branch": 3, "at": "q = (1/7, 0, 0)", "equivalent_wavevectors": 2, "frequency_cm-1": 73, "speed_km_per_s": 7.6, "lifetime_ps": 21, "percent_of_heat": 2.8}, {"branch": 3, "at": "q = (0, 0, 1/7)", "equivalent_wavevectors": 2, "frequency_cm-1": 77, "speed_km_per_s": 8.4, "lifetime_ps": 18, "percent_of_heat": 2.7}, {"branch": 2, "at": "q = (1/7, 1/5, 1/7)", "equivalent_wavevectors": 8, "frequency_cm-1": 67, "speed_km_per_s": 4.4, "lifetime_ps": 18, "percent_of_heat": 2.3}, {"branch": 3, "at": "q = (1/7, 1/5, 0)", "equivalent_wavevectors": 4, "frequency_cm-1": 103, "speed_km_per_s": 8.2, "lifetime_ps": 9.1, "percent_of_heat": 2.2}, {"branch": 1, "at": "q = (1/7, 0, 1/7)", "equivalent_wavevectors": 4, "frequency_cm-1": 55, "speed_km_per_s": 4.2, "lifetime_ps": 30, "percent_of_heat": 2.0}], "heat_capacity_weighted_anharmonic_linewidth_percent_of_frequency": 1.4, "cubic_forces_at_classical_thermal_displacements_percent_of_harmonic": 14, "four_phonon_percent_of_heat_carrying_phonons_scattering": 3, "tunnelling_percent_of_conductivity": 5}, "measured": ["Measured on VO2 (P21/c): thermal conductivity 3.5 W/(m K) (polycrystal, 99% dense, 295 K, laser flash)."], "structure": {"cell": {"a": 5.109, "b": 9.061, "c": 5.32}, "sites": [["V", "8c", 0.1469, 0.129, 0.0916], ["O", "8c", 0.0299, 0.7267, 0.1196], ["O", "8c", 0.1925, 0.5071, 0.3641]], "relaxed_in": "r²SCAN+U (U = 1 eV on V)", "starting_structure": "a calculated one from the Materials Project"}, "ground_state": {"method": "r²SCAN+U", "program": "dft", "energy_above_hull_meV_per_atom": 6, "magnetic_order": "ferromagnetic"}, "notes_on_the_results": {"notes": ["These force constants put the top of the spectrum at 813 cm⁻¹, where frozen waves give 856, so the fit is doubtful.", "The force constants were fitted to the forces in 58 randomly displaced supercells, without the long-range forces of Born charges, which couldn't be calculated.", "The conductivity would be 3% higher without four-phonon scattering, and unchanged in the relaxation-time approximation.", "Our own correction for the longest sound waves, which phono3py's mesh samples poorly, gives 15% of the conductivity.", "Tunnelling isn't calculated again for the mean values without four-phonon scattering, with one isotope of each element and in grains, but is held at 0.63 W/(m K).", "By the fitted force constants, the lowest optical mode at Γ is 133 cm⁻¹, moving the atoms mostly along a, with 56% of its kinetic energy on V and 44% on O (25% on O1 and 19% on O2); and the lowest mode of the waves that double the cell, at q = (0, 1/2, 0), is 89 cm⁻¹, moving the atoms mostly along c, with 64% of its kinetic energy on V and 36% on O (25% on O2 and 12% on O1).", "A separate calculation of its harmonic spectrum, by frozen waves, found no imaginary mode at its own wavevectors.", "The remaining notes are on the crystal's structure and ground state.", "The crystal lies 6 meV per atom above another structure of this formula, one from our own calculations in space group P2_1/c.", "The gap depends on the magnetic order: on the k-points of the final runs in r²SCAN+U, an order with opposed spins at +15.6 meV per V has a gap about 0.6 eV wider than the given order's."]}, "run_times": {"this_property": ["Drawing of randomly displaced supercells: 3 s on 4 vCPUs (AMD EPYC).", "r²SCAN+U single point, 62 runs (spin-polarised): from 2.5 min (72 atoms, 36 k-points) to 13 min (120 atoms, 3×3×3 k-mesh) on 16 vCPUs (AMD EPYC), summing to 5.6 h.", "PBEsol+U single point, 4 runs (24 atoms, spin-polarised): from 10 s (24 k-points, light settings) to 14 s (36 k-points) on 4 vCPUs (AMD EPYC), summing to 48 s.", "PBEsol+U single point, 2 runs (24 atoms, spin-polarised): 17 s (192 k-points) and 17 s (150 k-points) on 16 vCPUs (AMD EPYC).", "PBEsol+U search for the lowest filling of the orbitals, 2 runs (24 atoms, 18 k-points, spin-polarised, light settings): 6 to 55 s each on 4 vCPUs (AMD EPYC).", "PBEsol+U relaxation (24 atoms, 72 k-points, spin-polarised, 8 steps): 27 s on 16 vCPUs (AMD EPYC).", "PBEsol+U single point with band energies, 2 runs (24 atoms, 150 k-points, spin-polarised): 12 s (bands at 4 k-points) and 33 s (bands at 120 k-points) on 16 vCPUs (AMD EPYC).", "phono3py and FourPhonon, phonon Boltzmann transport with three-phonon scattering and randomly sampled four-phonon processes, after a fit of force constants to given forces (24 atoms, 245 three-phonon q-points): 6.6 min on 16 vCPUs (AMD EPYC).", "Together these used 91 vCPU-hours."]}}